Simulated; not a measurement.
{"formula": "Rb3Cr(OH)6", "space_group": "R-3c", "property": "surface energy and band edges", "of": {"face": "(1 0 -1 4)", "termination": "H, with Rb0.5OH2 (out of RbO2H2) at 0.63 Å, Rb0.5O (out of RbO2H2) at 1.21 Å, O at 1.54 Å and RbCr at 2.30 Å beneath it as cut"}, "method": {"name": "r²SCAN+U (U = 1 eV on Cr) on a slab, with HSE06 for the band edges that are marked so", "program": "dft", "known_error": "Magnets with a gap are untested, and on ten faces of other crystals ionisation energies were on average 0.8 eV too low in r²SCAN and 0.4 eV off in HSE06, and up to 1.7 and 1.1 too low. No slab in those tests had a U."}, "notes": ["The slab was started in the crystal's magnetic order, and no other was tried at the face.", "The band edges are the crystal's own, and leave out the face's states in the gap.", "The moments are sizes, for each element's outermost atoms, however deep those lie. Each is within a sphere whose radius is about 0.4 of its atom's shortest bond, so a change in that bond at the face changes the value by that alone.", "The cut isn't flat, but goes round some atoms.", "With a U, the d or f electrons at a face may have several states, and no other was sought.", "The slab is bare and stoichiometric. A learned potential (PET-OMat) chose its cut and starting positions, from which r²SCAN+U relaxed it, with its middle held. A reconstruction may have been missed.", "The remaining notes are on the crystal's structure and ground state.", "In our tests on oxides, the gap in r²SCAN with a U missed measured ones by 0.5 eV on average, and was about as often too wide as too narrow.", "r²SCAN+U can choose the wrong magnetic order, or give one to a crystal that really has none."], "caution": "Some of these results are doubtful; see the notes after them.", "values": {"surface_energy_J_per_m2": 0.26, "ionisation_energy_eV": 3.57, "electron_affinity_eV": 0.43, "ionisation_energy_hse06_eV": 4.56, "electron_affinity_hse06_eV": 0.14, "gap_at_face_eV": 2.49, "filled_surface_states_above_valence_top_eV": 0.27, "empty_surface_states_below_conduction_bottom_eV": 0.38, "tensile_surface_stress_averaged_over_directions_N_per_m": 0.0, "outer_atoms_move_out_from_slab_middle_A": {"H": {"least": -0.34, "greatest": -0.2}}, "moment_within_spheres_of_topmost_atoms_μB": {"Cr": 2.46}, "their_moment_within_spheres_in_the_crystal_μB": {"Cr": 2.49}}, "structure": {"cell": {"a": 11.123, "c": 11.375}, "sites": [["Rb", "18e", 0.3731, 0, 0.25], ["Cr", "6b", 0, 0, 0], ["O", "36f", 0.0087, 0.1506, 0.3948], ["H", "36f", 0.0552, 0.1447, 0.3255]], "relaxed_in": "r²SCAN+U (U = 1 eV on Cr)", "starting_structure": "a calculated one from the Materials Project", "slab": {"atoms": 192, "thickness_A": 16.4, "surface_cell": {"a": 11.12, "b": 13.39, "gamma": 90.0}}}, "ground_state": {"method": "r²SCAN+U", "program": "dft", "energy_above_hull_meV_per_atom": 0, "magnetic_order": "antiferromagnetic"}, "notes_on_the_results": {"notes": ["Relaxing moves H atoms by up to 1.0 Å, so the values are of a face that has rearranged, and may no longer end as it was cut.", "The lowest of the face's empty states lies only 0.81 eV under the vacuum level, and so may reach well outside the face.", "The cut breaks 13.4 Rb–O (2.85 to 3.01 Å) bonds per nm², besides 2.7 Rb–O (3.14 Å) contacts, for the two new faces together.", "The remaining notes are on the crystal's structure and ground state.", "Learned potentials relaxed some other structures of this formula and put them higher, and DFT didn't calculate them, so one may still be lower."]}, "run_times": {"this_property": ["The learned potential PET-OMat, first guess at the structure, which DFT may not use (32 atoms): 9 s on 4 vCPUs (AMD EPYC).", "The learned potential PET-OMat, screening and relaxations of candidate slabs, 5 runs: from 11 s (at most 96 atoms) to 14 min (at most 200 atoms, 7 faces) on 16 vCPUs (AMD EPYC), summing to 32 min.", "r²SCAN+U relaxation in a fixed cell, 6 runs (spin-polarised, cell with vacuum): from 49 s (64 atoms, 6 k-points, 5 steps) to 5.8 min (192 atoms, 4 k-points, 7 steps) on 16 vCPUs (AMD EPYC), summing to 17 min.", "r²SCAN+U single point, 12 runs (spin-polarised): from 12 s (32 atoms, 30 k-points) to 2.7 min (192 atoms, 4 k-points, cell with vacuum) on 16 vCPUs (AMD EPYC), summing to 12 min.", "r²SCAN+U single point with band energies, 4 runs (spin-polarised): from 9 s (32 atoms, 3×3×3 k-mesh, bands at 1 k-point) to 8.9 min (192 atoms, 4 k-points, bands at 14 k-points, cell with vacuum) on 16 vCPUs (AMD EPYC), summing to 15 min.", "HSE06 single point with band energies (32 atoms, 3×3×3 k-mesh, bands at 1 k-point, spin-polarised): 43 s on 16 vCPUs (AMD EPYC).", "HSE06 single point, 3 runs (spin-polarised, cell with vacuum): from 2.0 min (64 atoms, 4 k-points) to 5.0 min (128 atoms, 2 k-points) on 16 vCPUs (AMD EPYC), summing to 11 min.", "Together these used 24 vCPU-hours.", "These runs were for 3 cuts of its faces together."]}}